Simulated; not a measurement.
{"material": "amorphous SiO₂/largely crystalline HfO₂ with an oxide layer of 50% Sc and 50% Zr", "family": "dipole layers between amorphous silica and largely crystalline hafnia", "design": {"dopant": "Sc", "codopant": "Zr", "share": 50}, "added_cations_1e14_per_cm2": {"Sc": 3.63, "Zr": 3.63}, "method": "Learned potentials made this structure. NEP89 quenched the two films, and PET-MAD relaxed them, and then, with every mass set to 25 u, melted the middle of the stack at 5000 K, held it at 3200 K for 4.5 ps, cooled it to 1400 K in 9 ps and then to 100 K, and relaxed it. r²SCAN at 500 eV (PAW, Γ point, dipole correction) then relaxed it for up to 12 steps, towards 0.12 eV/Å. Atoms tagged 0 stayed where the potentials put them, and those tagged 2 moved as one body. The undoped stacks' and crystalline oxides' values were calculated beforehand in the DFT code, with the same PAW files. A threshold shift is the vacuum step of a blank, which is the same stack with a layer of HfO₂, less this stack's.", "check_against_measurements": "This method missed its check: for six elements, differences between mean shifts were 0.32 V off, where 0.25 was allowed and predicting no change gives 0.44. That supports a large change's direction, and not its size. The other quantities are unchecked. Measured with Sc alone, in other stacks: −0.05 V for a whole film of its oxide, with fixed charge taken out (Adachi et al., ECS Transactions 11(4), 157, 2007). No measured shift was compared for Zr.", "limits": "There is no silicon channel, gate metal or fixed charge, and the layer was put at the interface by hand. The potentials have no explicit long-range electrostatics. PET-MAD's energies favour large dipoles more than r²SCAN's do, so it probably exaggerates differences between layers. The slab's free faces can set its gap. The melt's height is fixed by an assumed volume for each oxide, which the added thickness mostly repeats.", "note": "This is one small glass. Its step scatters from glass to glass by 0.6 to 1.2 V, depending on the layer, so only the mean of many is a prediction. A state's shares are as the DFT code divides it among the atoms, and another division would give other shares.", "zero_of_the_shifts": "The blank only adds HfO₂ to HfO₂, which should shift nothing, yet its vacuum step lies 0.26 ± 0.05 V from that of the stack with no layer, for an unknown cause. So the zero of these shifts is unsure by about that much, and those from the blank were mostly more negative than the measured ones. This layer's mean shift is negative from the blank and positive from the stack with no layer, so the calculation doesn't show which way it moves a threshold.", "threshold_shift_of_all_cells_V": {"mean": -0.01, "standard_error": 0.059, "cells": 127, "mean_from_the_stack_with_no_layer": 0.251}, "r2SCAN": {"vacuum_step_hafnia_less_silica_eV": -1.144, "slab_gap_eV": 4.109, "highest_filled_state_shares": {"Si": 0.0, "O": 0.96, "Hf": 0.04, "Sc": 0.0, "Zr": 0.0}, "lowest_empty_state_shares": {"Si": 0.0, "O": 0.24, "Hf": 0.04, "Sc": 0.57, "Zr": 0.15}, "threshold_shift_V": -0.456, "largest_force_left_eV_per_angstrom": 0.158, "dopants": {"Sc": {"effective_coordination_number": 4.77, "oxygen_bond_angstrom": 2.066, "share_of_its_oxygens_on_Si": 0.44, "share_of_its_oxygens_on_Hf": 0.56}, "Zr": {"effective_coordination_number": 5.34, "oxygen_bond_angstrom": 2.082, "share_of_its_oxygens_on_Si": 0.42, "share_of_its_oxygens_on_Hf": 0.58}}, "Si_O_Si_bridges": 42, "oxygens_on_one_Si": 13, "O_O_bonds": 0}, "structure_from_the_learned_potentials": {"cell_angstrom": [10.5, 10.5, 29.0], "elements": "Si Si Si Si O Si O O O O O O O O Si O Si O O O O Si Si O Si O Si Si O Si O Si O O Si O O Si Si O Si O O O Si O Si O O O O O O O O Si O O O Si O O O O O O Si O O O Si O O O O Hf Hf Hf O O Hf O Hf O Hf O O Hf O O Hf Hf O O Hf Hf O O Hf Hf O O O O Hf O O Hf O Hf O O Hf O O O O O O O Hf O O O O Hf Hf O O O O O Hf Hf O O O O O O O O Hf Hf O Sc O O O Zr O O Sc Zr Zr O O O O O O O Sc Zr Sc O", "tags": "1011010101001010100110011001000000101001000111001101111100101101010111101222222221111221111221211111112211122121212122121112112122111222121222221111111111111111111111", "positions_angstrom": [[8.18, 9.264, 13.636], [0.029, 0.477, 6.331], [5.595, 1.997, 11.594], [2.173, 1.106, 10.27], [0.359, 4.674, 5.691], [8.264, 3.012, 11.611], [9.82, 3.483, 7.714], [10.112, 2.405, 14.241], [0.684, 6.24, 7.901], [2.73, 7.993, 9.861], [0.181, 1.954, 5.679], [3.672, 9.9, 7.983], [0.112, 6.757, 10.578], [10.15, 7.222, 5.702], [4.509, 4.062, 9.553], [7.643, 7.976, 5.78], [10.41, 5.83, 9.237], [6.54, 6.491, 7.578], [8.519, 3.264, 5.411], [3.342, 10.361, 10.401], [6.158, 5.413, 13.639], [5.299, 6.483, 8.59], [2.772, 0.63, 7.381], [4.286, 1.368, 15.254], [7.859, 0.155, 11.161], [7.267, 3.893, 7.633], [9.726, 9.904, 8.852], [3.789, 2.327, 14.028], [4.418, 3.445, 8.082], [9.18, 8.419, 6.207], [9.658, 9.838, 5.531], [4.358, 3.107, 6.512], [4.987, 6.878, 5.5], [2.139, 1.494, 8.609], [1.831, 4.138, 10.708], [1.559, 10.446, 6.539], [7.264, 10.426, 14.258], [0.732, 6.16, 6.271], [6.57, 6.749, 5.99], [5.163, 8.046, 9.201], [3.713, 6.039, 6.162], [9.44, 8.628, 7.826], [3.912, 6.239, 7.766], [4.876, 2.758, 10.398], [3.819, 9.003, 9.315], [4.02, 3.914, 14.226], [8.556, 4.02, 8.588], [9.779, 0.637, 7.775], [6.312, 0.651, 11.061], [2.201, 2.606, 10.918], [2.232, 6.563, 5.77], [1.228, 0.532, 11.516], [5.566, 5.292, 9.647], [1.619, 7.549, 12.527], [8.322, 3.238, 9.99], [0.629, 6.355, 12.08], [7.074, 5.351, 5.34], [8.817, 5.601, 8.911], [8.913, 4.222, 12.448], [9.993, 3.36, 6.102], [0.57, 4.417, 9.756], [0.625, 0.423, 15.736], [3.708, 4.437, 5.814], [0.541, 9.59, 9.636], [3.584, 1.677, 6.423], [4.486, 1.699, 12.718], [7.146, 3.866, 6.008], [3.166, 4.787, 10.111], [6.021, 4.01, 15.919], [8.418, 10.247, 9.727], [5.22, 4.877, 14.837], [5.812, 2.971, 5.778], [0.862, 2.658, 19.315], [0.651, 6.68, 23.607], [7.654, 6.679, 23.6], [4.154, 0.06, 22.13], [5.903, 2.725, 23.23], [7.653, 0.062, 22.131], [5.903, 4.196, 21.837], [9.406, 6.724, 21.645], [9.402, 2.724, 23.237], [0.87, 7.929, 19.07], [6.294, 0.447, 15.948], [5.662, 0.779, 17.913], [0.299, 9.279, 17.639], [5.904, 6.723, 21.644], [9.404, 4.196, 21.846], [2.396, 6.595, 19.529], [0.669, 3.435, 16.327], [7.004, 9.222, 16.646], [8.039, 7.586, 16.608], [7.654, 5.31, 22.127], [7.649, 3.872, 23.657], [0.649, 5.491, 20.001], [0.654, 5.312, 22.133], [5.799, 1.955, 19.524], [2.029, 9.743, 13.94], [7.758, 5.805, 20.077], [2.733, 10.462, 15.762], [2.394, 1.347, 19.502], [2.16, 5.453, 17.84], [8.426, 5.41, 15.524], [2.4, 1.476, 21.648], [2.402, 9.448, 21.846], [9.528, 1.481, 19.5], [1.898, 8.529, 16.214], [9.937, 8.21, 16.076], [0.651, 0.062, 22.133], [5.905, 1.473, 21.647], [5.969, 6.368, 19.425], [2.4, 6.727, 21.649], [6.006, 8.282, 19.232], [4.153, 5.311, 22.129], [4.163, 5.645, 20.009], [4.155, 6.677, 23.603], [6.774, 6.199, 17.537], [9.402, 9.447, 21.841], [4.154, 3.87, 23.656], [2.306, 0.132, 17.804], [5.904, 9.445, 21.84], [9.748, 1.872, 16.24], [7.717, 1.926, 16.142], [9.825, 9.531, 13.663], [0.653, 1.43, 23.608], [0.57, 0.187, 20.015], [9.521, 6.774, 19.504], [2.403, 2.724, 23.233], [7.652, 0.894, 19.954], [7.652, 9.121, 23.658], [0.65, 9.122, 23.658], [4.092, 10.499, 19.975], [3.532, 7.701, 18.237], [4.72, 9.436, 18.35], [2.402, 7.975, 23.234], [4.154, 9.119, 23.657], [0.653, 3.873, 23.66], [8.95, 8.294, 18.355], [7.653, 1.43, 23.607], [6.525, 3.652, 18.828], [4.152, 1.428, 23.602], [2.403, 4.197, 21.844], [9.403, 1.476, 21.651], [5.904, 7.973, 23.23], [9.402, 7.974, 23.231], [1.37, 4.869, 12.146], [0.445, 4.265, 18.183], [3.905, 2.584, 19.434], [4.483, 6.138, 15.528], [4.446, 9.564, 16.293], [2.86, 6.681, 16.426], [7.897, 9.292, 12.033], [8.749, 1.422, 11.794], [1.674, 9.012, 11.112], [7.548, 4.216, 17.211], [8.107, 5.731, 13.68], [6.726, 2.992, 12.149], [9.653, 0.423, 17.781], [1.498, 6.16, 15.022], [9.39, 5.582, 17.929], [2.166, 2.208, 13.995], [10.006, 6.55, 13.217], [7.874, 7.798, 14.319], [0.583, 0.764, 13.492], [0.756, 8.108, 14.46], [0.965, 3.876, 14.463], [9.188, 2.977, 18.001]]}, "structure_after_r2SCAN": {"cell_angstrom": [10.5, 10.5, 29.0], "elements": "Si Si Si Si O Si O O O O O O O O Si O Si O O O O Si Si O Si O Si Si O Si O Si O O Si O O Si Si O Si O O O Si O Si O O O O O O O O Si O O O Si O O O O O O Si O O O Si O O O O Hf Hf Hf O O Hf O Hf O Hf O O Hf O O Hf Hf O O Hf Hf O O Hf Hf O O O O Hf O O Hf O Hf O O Hf O O O O O O O Hf O O O O Hf Hf O O O O O Hf Hf O O O O O O O O Hf Hf O Sc O O O Zr O O Sc Zr Zr O O O O O O O Sc Zr Sc O", "tags": "1011010101001010100110011001000000101001000111001101111100101101010111101222222221111221111221211111112211122121212122121112112122111222121222221111111111111111111111", "positions_angstrom": [[8.398, 9.053, 13.718], [0.029, 0.477, 6.331], [5.656, 1.856, 11.582], [1.848, 0.764, 10.2], [0.359, 4.674, 5.691], [8.31, 2.92, 11.589], [9.82, 3.483, 7.714], [10.411, 2.169, 14.397], [0.684, 6.24, 7.901], [2.556, 7.886, 9.618], [0.181, 1.954, 5.679], [3.672, 9.9, 7.983], [0.173, 6.69, 10.64], [10.15, 7.222, 5.702], [4.53, 3.944, 9.584], [7.643, 7.976, 5.78], [10.428, 5.796, 9.245], [6.54, 6.491, 7.578], [8.519, 3.264, 5.411], [3.198, 10.149, 10.382], [6.32, 5.096, 13.816], [5.299, 6.483, 8.59], [2.772, 0.63, 7.381], [4.693, 1.027, 15.29], [7.936, 0.028, 11.244], [7.267, 3.893, 7.633], [9.726, 9.904, 8.852], [4.06, 2.025, 14.179], [4.418, 3.445, 8.082], [9.18, 8.419, 6.207], [9.658, 9.838, 5.531], [4.358, 3.107, 6.512], [4.987, 6.878, 5.5], [2.139, 1.494, 8.609], [1.72, 3.858, 10.701], [1.559, 10.446, 6.539], [7.544, 10.24, 14.367], [0.732, 6.16, 6.271], [6.57, 6.749, 5.99], [5.089, 8.009, 9.252], [3.713, 6.039, 6.162], [9.44, 8.628, 7.826], [3.912, 6.239, 7.766], [4.982, 2.61, 10.347], [3.714, 8.931, 9.265], [4.187, 3.617, 14.471], [8.556, 4.02, 8.588], [9.779, 0.637, 7.775], [6.375, 0.474, 11.13], [1.736, 2.28, 10.904], [2.232, 6.563, 5.77], [1.276, 0.127, 11.742], [5.485, 5.272, 9.662], [1.771, 7.309, 12.534], [8.331, 3.214, 9.975], [0.72, 6.14, 12.136], [7.074, 5.351, 5.34], [8.817, 5.601, 8.911], [8.98, 4.095, 12.447], [9.993, 3.36, 6.102], [0.544, 4.373, 9.737], [0.848, 0.113, 15.967], [3.708, 4.437, 5.814], [0.676, 9.979, 9.58], [3.584, 1.677, 6.423], [4.548, 1.595, 12.714], [7.146, 3.866, 6.008], [3.127, 4.436, 10.211], [6.237, 3.723, 16.128], [8.465, 10.065, 9.797], [5.419, 4.584, 15.052], [5.812, 2.971, 5.778], [1.125, 2.477, 19.483], [0.91, 6.556, 23.804], [7.913, 6.555, 23.797], [4.413, -0.063, 22.326], [6.162, 2.601, 23.427], [7.912, -0.062, 22.328], [6.162, 4.072, 22.034], [9.664, 6.6, 21.841], [9.661, 2.601, 23.434], [1.081, 7.725, 19.199], [6.59, 0.186, 16.083], [5.937, 0.508, 18.054], [0.428, 8.978, 17.715], [6.163, 6.599, 21.841], [9.663, 4.072, 22.043], [2.618, 6.394, 19.708], [0.943, 3.184, 16.5], [7.282, 8.938, 16.689], [8.246, 7.276, 16.712], [7.913, 5.186, 22.324], [7.908, 3.749, 23.854], [0.876, 5.308, 20.181], [0.912, 5.188, 22.33], [6.052, 1.667, 19.698], [2.243, 9.429, 14.138], [7.977, 5.68, 20.261], [2.989, 10.224, 15.903], [2.676, 1.196, 19.69], [2.372, 5.261, 18.006], [8.56, 5.238, 15.663], [2.659, 1.352, 21.844], [2.661, 9.325, 22.043], [9.795, 1.273, 19.687], [2.091, 8.298, 16.401], [10.138, 7.894, 16.15], [0.91, -0.061, 22.33], [6.164, 1.349, 21.844], [6.185, 6.304, 19.626], [2.658, 6.603, 21.846], [6.156, 8.192, 19.375], [4.412, 5.187, 22.325], [4.408, 5.509, 20.2], [4.414, 6.554, 23.8], [6.985, 5.967, 17.755], [9.661, 9.323, 22.038], [4.413, 3.746, 23.852], [2.779, -0.015, 17.969], [6.163, 9.321, 22.037], [10.012, 1.62, 16.415], [8.007, 1.657, 16.294], [10.044, 9.249, 13.789], [0.912, 1.306, 23.805], [0.86, 0.045, 20.226], [9.753, 6.564, 19.675], [2.662, 2.6, 23.43], [7.926, 0.654, 20.168], [7.911, 8.997, 23.854], [0.909, 8.998, 23.855], [4.366, 10.375, 20.19], [3.736, 7.484, 18.413], [4.808, 9.304, 18.486], [2.661, 7.851, 23.431], [4.413, 8.996, 23.854], [0.912, 3.749, 23.857], [9.162, 8.031, 18.442], [7.912, 1.306, 23.804], [6.853, 3.325, 19.016], [4.411, 1.304, 23.799], [2.662, 4.073, 22.041], [9.661, 1.352, 21.847], [6.162, 7.849, 23.427], [9.661, 7.85, 23.427], [1.374, 4.631, 12.146], [0.678, 4.049, 18.342], [4.196, 2.408, 19.583], [4.715, 5.864, 15.737], [4.662, 9.267, 16.426], [3.102, 6.482, 16.61], [8.099, 9.176, 12.115], [8.814, 1.339, 11.737], [1.624, 8.717, 11.083], [7.776, 3.982, 17.42], [8.242, 5.532, 13.795], [6.783, 2.851, 12.144], [9.912, 0.191, 17.989], [1.78, 5.913, 15.141], [9.604, 5.349, 18.111], [2.457, 1.774, 14.333], [10.177, 6.337, 13.337], [8.013, 7.578, 14.334], [0.828, 0.443, 13.669], [0.999, 7.81, 14.583], [1.32, 3.562, 14.664], [9.453, 2.75, 18.161]]}, "run_times": ["melt and quench of 2 cells with the learned potential PET-MAD, 64 runs (166 atoms): 2,042 to 5,586 s each on 4 vCPUs (AMD EPYC, Intel Xeon).", "r²SCAN relaxation, 128 runs (166 atoms): 121 to 901 s each on 16 vCPUs (AMD EPYC, Intel Xeon).", "HSE06 single point, 4 runs (166 atoms): 577 to 1,641 s each on 16 vCPUs (AMD EPYC, Intel Xeon)."]}